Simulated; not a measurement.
{"material": "amorphous Sb₁₈Si₇Te₇₀Se₅", "nominal_atomic_percent": {"Sb": 18.0, "Se": 5.0, "Si": 7.0, "Te": 70.0}, "how_its_cells_were_made": "A learned potential (a NEP) cooled 6 melts of about 100 atoms (starting temperature 1200 K) at 0.7 K/ps, under 0.3 GPa, and another, PET-MAD, annealed them. VASP, in r²SCAN+rVV10 without spin, then relaxed each glass's atoms and volume at 0 K. The melts were cooled under a load, which was chosen to bring six trial glasses near their measured densities. So fast a quench leaves more disorder than a real glass has, and the composition may really crystallise or unmix.", "cell": "Number 4 of 6. One cell's values scatter about the glass's.", "atoms_in_the_cell": {"Sb": 18, "Se": 5, "Si": 7, "Te": 70}, "structure": {"method": "A learned potential's quench, last relaxed in r²SCAN+rVV10 by our DFT code.", "cubic_cell_side_angstrom": 15.251, "positions_angstrom": {"Sb": [[6.11, 2.54, 4.15], [3.61, 4.59, 0.87], [11.92, 13.35, 9.16], [8.57, 5.6, 10.09], [9.81, 0.65, 11.67], [14.11, 9.77, 7.19], [1.64, 6.49, 8.6], [4.44, 9.45, 7.5], [10.97, 9.75, 10.02], [14.32, 14.85, 12.07], [14.77, 14.07, 5.76], [11.17, 6.93, 7.09], [14.16, 6.58, 1.08], [2.9, 0.28, 12.64], [4.41, 9.83, 3.03], [11.26, 9.83, 0.98], [5.77, 1.04, 0.42], [14.76, 10.62, 3.58]], "Se": [[9.3, 9.85, 13.0], [13.11, 12.25, 4.74], [3.54, 5.28, 6.76], [0.94, 8.2, 1.47], [8.79, 12.91, 14.9]], "Si": [[3.39, 6.79, 5.1], [4.68, 9.96, 14.46], [9.19, 4.3, 5.59], [7.46, 9.36, 11.71], [5.9, 2.77, 12.22], [9.69, 12.15, 12.99], [1.79, 7.6, 14.64]], "Te": [[12.22, 11.94, 12.97], [1.88, 5.63, 3.36], [15.25, 14.09, 1.11], [5.48, 11.68, 4.94], [2.19, 8.92, 5.78], [4.33, 7.44, 14.67], [14.33, 2.62, 1.27], [10.8, 6.08, 14.02], [8.37, 0.39, 14.53], [12.48, 1.46, 4.93], [9.4, 6.57, 4.48], [1.14, 9.34, 12.96], [11.15, 4.06, 7.18], [3.46, 8.18, 9.86], [0.22, 1.77, 13.36], [5.55, 13.27, 8.54], [2.04, 4.33, 10.43], [1.62, 12.99, 11.99], [9.19, 11.73, 3.01], [12.79, 8.12, 14.28], [7.27, 6.89, 12.25], [5.45, 10.78, 12.18], [8.9, 13.29, 10.87], [2.44, 10.99, 14.92], [13.91, 7.0, 6.5], [4.23, 14.08, 14.81], [14.69, 12.95, 8.45], [5.77, 15.17, 3.01], [7.53, 6.97, 7.85], [12.27, 14.53, 14.12], [3.89, 2.26, 8.87], [6.97, 4.4, 6.74], [1.61, 14.96, 9.82], [11.77, 2.31, 0.11], [12.25, 3.9, 13.06], [8.05, 10.82, 5.36], [14.37, 11.49, 0.91], [8.99, 2.57, 3.78], [12.59, 8.69, 3.19], [1.54, 1.11, 7.1], [11.3, 10.24, 7.22], [3.73, 3.15, 13.52], [11.23, 6.91, 10.12], [2.67, 3.14, 4.39], [5.7, 0.39, 11.47], [14.72, 3.31, 9.93], [14.94, 7.21, 10.94], [0.65, 5.41, 14.29], [12.29, 0.79, 10.08], [2.52, 2.13, 1.76], [13.27, 3.8, 3.57], [5.11, 0.29, 7.04], [8.07, 3.27, 13.38], [5.61, 7.52, 4.13], [8.41, 15.25, 7.38], [10.42, 5.76, 1.94], [6.26, 4.15, 1.84], [9.17, 14.52, 3.31], [1.84, 12.71, 4.88], [3.31, 11.71, 8.73], [11.78, 15.25, 2.65], [6.27, 10.68, 1.03], [5.51, 4.33, 10.26], [2.51, 13.78, 2.23], [10.97, 14.17, 6.65], [8.05, 9.86, 9.31], [14.89, 3.11, 7.2], [8.6, 1.87, 9.36], [14.28, 9.75, 10.06], [9.05, 8.02, 1.09]]}}, "density": {"method": "The volume that VASP's r²SCAN+rVV10 gave after the learned potential's quench.", "known_error": "It was about 4% under the measured density in 32 chalcogenide glasses and films.", "g_per_cm3": 5.48}, "thermal_conductivity": {"method": "Calculated by the harmonic theory of Allen and Feldman, in r²SCAN+rVV10 without spin, by our plane-wave PAW DFT code. That relaxed the cell's atoms again at its volume, to 0.003 eV/Å, and found its force constants by perturbation theory, at 300 eV and Γ. They were interpolated to 4×4×4 wavevectors. The long-ranged forces of the Born charges are left out in this cell, where the filled and empty levels at that k-point, which may be a defect's, lie within 0.5 eV, and the levels there are smeared by 0.05 eV. A mode's diffusivity sums its couplings to the others by the heat flux, and we gave that sum's delta function a Gaussian's standard deviation of 0.27 meV, which is four spacings of the lower half of the modes. The modes have Bose–Einstein statistics, and the structure is frozen at every temperature. Anharmonicity, the long free paths of sound waves, any electrons' heat and a film's interfaces are left out.", "known_error": "It usually reads low, and it failed its check on changes. For about 35 chalcogenide glasses and films at room temperature, it gave a median of about 0.75 of the measured value, and 0.6 to 1.15 for eight in ten. Most bulk selenides read about 0.7, as did Ge₂Sb₂Te₅, the best-measured film, while one laboratory's films and two Te-rich glasses mostly read high. It followed the changes among bulk Ge–Ga–Se glasses, but among like tellurides it did worse than assuming none. Other temperatures are unchecked, and many such glasses soften or crystallise below 600 K.", "cautions": ["Some of these results are doubtful; see the notes after them."], "at_300_k_w_per_m_k": 0.128, "along_x_y_and_z_at_300_k_w_per_m_k": [0.127, 0.125, 0.133], "by_temperature_w_per_m_k": {"100 K": 0.121, "150 K": 0.125, "200 K": 0.127, "250 K": 0.128, "300 K": 0.128, "400 K": 0.128, "500 K": 0.129, "600 K": 0.129}, "notes_on_the_results": {"cautions": ["In this cell, some interpolated modes away from Γ are imaginary, and are left out."]}}, "run_times": ["r²SCAN+rVV10 relaxation, perturbation theory and Allen–Feldman sums in our DFT code (100 atoms): 2,995 s on 16 vCPUs (AMD EPYC)."]}